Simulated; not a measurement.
{"formula": "Y3SeS2", "space_group": "Immm", "property": "plasma frequency and Fermi velocity", "method": {"name": "r²SCAN", "program": "The DFT code and BoltzTraP2 26.3.1", "known_error": "In our tests on 28 metals, its plasma frequencies missed the measured ones by 13% in the median and were mostly too high, most of all in the magnets Fe and FeSn, at 1.7 and 2.6 times the measured."}, "notes": ["BoltzTraP2 interpolated the bands from 645 irreducible k-points. The sums over the Fermi surface are at 300 K, without spin–orbit coupling. The plasma frequency is Drude's, unscreened. All electrons are taken to have one mean free path λ, which isn't calculated. Correlations that make electrons heavier are left out."], "caution": "The crystal's structure or ground state is in some doubt; see the notes after the results.", "values": {"plasma_frequency_eV": 5.61, "rms_fermi_velocity_1e5_m_per_s": 7.65, "resistivity_times_mean_free_path_1e-16_ohm_m2": 12.9, "lowest_plasma_frequency_eV": 4.44, "highest_plasma_frequency_eV": 6.43, "resistivity_times_mean_free_path_along_best_axis_1e-16_ohm_m2": 10.3, "resistivity_times_mean_free_path_along_worst_axis_1e-16_ohm_m2": 18.9}, "structure": {"cell": {"a": 3.963, "b": 5.605, "c": 11.898}, "sites": [["Y", "2a", 0, 0, 0], ["Y", "4i", 0, 0, 0.3224], ["Se", "2d", 0.5, 0, 0.5], ["S", "4j", 0.5, 0, 0.1634]], "relaxed_in": "r²SCAN", "starting_structure": "a calculated one from the Alexandria database"}, "ground_state": {"method": "r²SCAN", "program": "dft", "energy_above_hull_meV_per_atom": 19, "magnetic_order": "none"}, "notes_on_the_results": {"notes": ["The plasma frequency is 6.43 eV along b, 5.78 along a and 4.44 along c, with a root mean square of 5.61. On their own k-mesh, these sums have 0.45 states per eV and atom at the Fermi level.", "The resistivity times λ is 10.3 × 10⁻¹⁶ Ω m² along b, 12.0 along a and 18.9 along c, with a harmonic mean of 12.9.", "The remaining notes are on the crystal's structure and ground state.", "Another structure of this formula, one from OQMD in space group P-3m1, lies 6 meV per atom below the crystal."]}, "run_times": {"this_property": ["r²SCAN single point with band energies (6 atoms, 320 k-points, bands at 98 k-points): 12 s on 4 vCPUs (Intel Xeon).", "r²SCAN single point with band energies, 4 runs (6 atoms, 320 k-points): from 7 s (bands at 320 k-points) to 10 s (bands at 645 k-points) on 16 vCPUs (AMD EPYC), summing to 34 s.", "BoltzTraP2, band interpolation and Boltzmann transport, 3 runs (6 atoms, 4 bands): from 9 s (98 irreducible k-points) to 11 s (645 irreducible k-points) on 4 vCPUs (AMD EPYC), summing to 29 s.", "Together these used 12 vCPU-minutes."]}}